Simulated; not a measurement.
{"material": "amorphous SiO₂/largely crystalline HfO₂ with an oxide layer of 50% Al and 50% W", "family": "dipole layers between amorphous silica and largely crystalline hafnia", "design": {"dopant": "Al", "codopant": "W", "share": 50}, "added_cations_1e14_per_cm2": {"Al": 3.63, "W": 3.63}, "method": "Learned potentials made this structure. NEP89 quenched the two films, and PET-MAD relaxed them, and then, with every mass set to 25 u, melted the middle of the stack at 5000 K, held it at 3200 K for 4.5 ps, cooled it to 1400 K in 9 ps and then to 100 K, and relaxed it. r²SCAN at 500 eV (PAW, Γ point, dipole correction) then relaxed it for up to 12 steps, towards 0.12 eV/Å. Atoms tagged 0 stayed where the potentials put them, and those tagged 2 moved as one body. The undoped stacks' and crystalline oxides' values were calculated beforehand in the DFT code, with the same PAW files. A threshold shift is the vacuum step of a blank, which is the same stack with a layer of HfO₂, less this stack's.", "check_against_measurements": "This method missed its check: for six elements, differences between mean shifts were 0.32 V off, where 0.25 was allowed and predicting no change gives 0.44. That supports a large change's direction, and not its size. The other quantities are unchecked. Measured with Al alone, in other stacks: +40 mV for each 10¹⁴/cm² (Suarez-Segovia et al., IEEE Electron Device Letters), and +0.12 V for 0.56 nm of its oxide (Zheng et al., IEEE Transactions on Electron Devices, 2022). No measured shift was compared for W.", "limits": "There is no silicon channel, gate metal or fixed charge, and the layer was put at the interface by hand. The potentials have no explicit long-range electrostatics. PET-MAD's energies favour large dipoles more than r²SCAN's do, so it probably exaggerates differences between layers. The slab's free faces can set its gap. The melt's height is fixed by an assumed volume for each oxide, which the added thickness mostly repeats.", "note": "This is one small glass. Its step scatters from glass to glass by 0.6 to 1.2 V, depending on the layer, so only the mean of many is a prediction. A state's shares are as the DFT code divides it among the atoms, and another division would give other shares.", "zero_of_the_shifts": "The blank only adds HfO₂ to HfO₂, which should shift nothing, yet its vacuum step lies 0.26 ± 0.05 V from that of the stack with no layer, for an unknown cause. So the zero of these shifts is unsure by about that much, and those from the blank were mostly more negative than the measured ones.", "threshold_shift_of_all_cells_V": {"mean": 0.095, "standard_error": 0.073, "cells": 124, "mean_from_the_stack_with_no_layer": 0.362}, "r2SCAN": {"vacuum_step_hafnia_less_silica_eV": -2.44, "slab_gap_eV": 2.867, "highest_filled_state_shares": {"Si": 0.02, "O": 0.96, "Hf": 0.0, "Al": 0.01, "W": 0.0}, "lowest_empty_state_shares": {"Si": 0.0, "O": 0.35, "Hf": 0.06, "Al": 0.0, "W": 0.59}, "threshold_shift_V": 0.528, "largest_force_left_eV_per_angstrom": 0.116, "dopants": {"Al": {"effective_coordination_number": 3.83, "oxygen_bond_angstrom": 1.756, "share_of_its_oxygens_on_Si": 0.27, "share_of_its_oxygens_on_Hf": 0.36}, "W": {"effective_coordination_number": 4.56, "oxygen_bond_angstrom": 1.856, "share_of_its_oxygens_on_Si": 0.05, "share_of_its_oxygens_on_Hf": 0.71}}, "Si_O_Si_bridges": 45, "oxygens_on_one_Si": 6, "O_O_bonds": 0}, "structure_from_the_learned_potentials": {"cell_angstrom": [10.5, 10.5, 30.0], "elements": "Si Si O O O O Si Si O Si Si Si O O Si O O O O O Si Si Si O Si Si O O Si Si O Si O O O O O Si Si O O O O O O O O O O O Si O Si O O O Si O O O Si O O O O O O O O Si Si O O O O O O O O Hf Hf O Hf Hf O O Hf O O Hf Hf O O O Hf O O O O O O O Hf O O Hf Hf Hf Hf O O Hf Hf O O O Hf Hf O O O O O O Hf O O Hf Hf O O O O Hf O O Hf O O O Hf O Hf O O O O Al Al O Al O O O W O O O Al W W O O O O O O O O W", "tags": "01010001011101111101010101100000111011110001101110110101101000011001101012222211222222211221121212121111111222211221222111212212121221111122111111111111111111111111111111", "positions_angstrom": [[0.085, 1.847, 6.47], [1.056, 8.228, 9.572], [5.733, 1.923, 9.132], [0.06, 2.217, 12.288], [9.48, 2.924, 5.838], [9.494, 8.159, 6.41], [8.336, 3.964, 6.465], [9.471, 1.221, 12.946], [6.788, 7.422, 6.18], [3.755, 1.647, 12.959], [6.963, 1.872, 10.202], [2.462, 9.487, 12.116], [6.843, 3.628, 5.891], [3.784, 5.66, 11.207], [4.41, 7.169, 11.348], [3.818, 3.129, 12.282], [5.726, 7.135, 12.288], [9.315, 4.454, 12.316], [8.656, 5.58, 6.361], [4.319, 5.743, 14.004], [0.212, 9.227, 6.761], [0.045, 3.678, 11.582], [4.4, 2.756, 8.737], [5.291, 1.302, 13.351], [8.275, 7.118, 6.842], [8.615, 7.236, 10.003], [1.491, 9.178, 10.825], [4.267, 8.167, 5.398], [3.259, 9.254, 6.149], [3.869, 7.798, 8.517], [1.657, 8.867, 6.037], [5.261, 3.991, 6.152], [7.941, 1.793, 13.129], [7.982, 5.889, 10.664], [9.298, 10.451, 11.938], [4.216, 2.88, 5.527], [3.448, 8.205, 12.1], [6.762, 0.792, 13.715], [5.822, 6.138, 13.573], [3.449, 3.443, 9.832], [1.594, 2.156, 5.921], [10.28, 0.24, 6.274], [2.362, 7.375, 8.945], [4.753, 7.793, 9.878], [1.835, 9.444, 13.595], [8.092, 7.309, 8.462], [8.394, 1.567, 9.504], [3.19, 0.455, 11.968], [7.145, 3.334, 10.951], [3.715, 9.208, 7.719], [7.795, 4.655, 11.728], [7.99, 8.509, 10.805], [5.203, 6.975, 6.077], [6.822, 4.996, 12.981], [8.313, 3.641, 8.046], [6.781, 0.454, 10.965], [7.798, 9.857, 11.656], [0.012, 2.103, 8.071], [10.269, 7.29, 10.011], [4.516, 6.73, 7.517], [3.172, 1.799, 6.198], [5.078, 5.465, 5.452], [3.427, 1.845, 7.809], [1.54, 4.306, 11.59], [10.071, 3.621, 10.04], [3.462, 0.288, 5.641], [4.916, 3.97, 7.764], [2.842, 1.795, 14.259], [7.906, 0.786, 19.042], [9.313, 2.744, 8.939], [3.14, 4.168, 11.251], [0.502, 9.185, 8.379], [10.341, 8.09, 18.207], [4.319, 4.229, 22.789], [1.842, 2.473, 24.547], [4.651, 5.978, 24.6], [9.901, 2.471, 24.601], [1.842, 5.976, 24.547], [6.977, 0.77, 15.299], [9.268, 9.614, 19.235], [3.208, 9.475, 23.074], [7.091, 9.477, 24.545], [5.796, 7.724, 24.175], [0.545, 4.22, 24.176], [4.319, 0.726, 22.79], [1.791, 7.726, 22.588], [0.544, 7.722, 24.175], [0.414, 9.487, 20.506], [0.048, 6.687, 20.447], [0.547, 0.721, 24.176], [8.459, 9.474, 23.073], [0.574, 2.45, 20.774], [8.108, 5.935, 20.872], [9.571, 0.723, 22.789], [4.665, 2.588, 18.596], [7.041, 7.722, 22.588], [1.385, 1.713, 16.502], [1.842, 9.474, 24.547], [0.376, 4.34, 19.433], [7.093, 5.977, 24.548], [8.243, 2.537, 20.939], [2.966, 9.526, 20.932], [6.737, 4.346, 20.488], [8.158, 9.625, 20.97], [5.674, 2.467, 20.429], [1.62, 7.791, 20.485], [1.567, 0.681, 20.442], [3.208, 5.978, 23.074], [5.794, 0.724, 24.176], [4.65, 9.474, 24.6], [7.089, 2.474, 24.545], [4.105, 9.28, 19.16], [9.346, 6.228, 19.057], [9.902, 5.972, 24.598], [1.791, 4.225, 22.59], [5.568, 5.895, 20.719], [8.458, 2.472, 23.075], [8.459, 5.972, 23.073], [4.648, 2.478, 24.602], [8.088, 7.857, 19.121], [2.948, 2.468, 20.98], [7.316, 5.973, 17.369], [9.569, 4.22, 22.79], [5.856, 4.226, 18.481], [3.208, 2.477, 23.073], [7.041, 0.724, 22.589], [8.961, 2.596, 17.246], [5.794, 4.226, 24.177], [6.883, 0.23, 17.136], [7.039, 4.226, 22.591], [2.827, 0.564, 18.831], [1.791, 0.727, 22.589], [9.57, 7.723, 22.786], [6.612, 7.567, 20.496], [2.313, 4.487, 15.577], [2.532, 5.745, 20.863], [9.538, 2.592, 19.41], [0.019, 0.855, 18.831], [4.32, 7.726, 22.787], [9.901, 9.472, 24.6], [6.624, 0.634, 20.564], [0.744, 9.489, 16.225], [10.146, 0.742, 16.337], [5.559, 9.365, 20.667], [2.656, 7.974, 18.841], [2.996, 3.854, 18.994], [8.334, 4.308, 18.954], [2.211, 9.152, 15.238], [2.543, 2.826, 15.607], [10.408, 5.831, 17.228], [2.784, 0.755, 17.074], [4.382, 6.421, 16.6], [9.942, 0.871, 14.449], [6.402, 6.82, 14.974], [7.416, 3.773, 17.212], [7.077, 9.783, 13.125], [6.348, 2.271, 17.298], [5.458, 7.744, 18.648], [3.202, 5.897, 15.324], [0.277, 7.441, 16.49], [1.914, 4.037, 20.416], [7.345, 4.142, 15.563], [3.39, 9.827, 16.331], [9.504, 7.557, 15.387], [1.989, 7.317, 15.537], [6.233, 8.904, 16.573], [3.762, 2.225, 16.831], [8.763, 10.016, 17.167], [5.356, 0.439, 18.632], [6.011, 7.122, 16.797]]}, "structure_after_r2SCAN": {"cell_angstrom": [10.5, 10.5, 30.0], "elements": "Si Si O O O O Si Si O Si Si Si O O Si O O O O O Si Si Si O Si Si O O Si Si O Si O O O O O Si Si O O O O O O O O O O O Si O Si O O O Si O O O Si O O O O O O O O Si Si O O O O O O O O Hf Hf O Hf Hf O O Hf O O Hf Hf O O O Hf O O O O O O O Hf O O Hf Hf Hf Hf O O Hf Hf O O O Hf Hf O O O O O O Hf O O Hf Hf O O O O Hf O O Hf O O O Hf O Hf O O O O Al Al O Al O O O W O O O Al W W O O O O O O O O W", "tags": "01010001011101111101010101100000111011110001101110110101101000011001101012222211222222211221121212121111111222211221222111212212121221111122111111111111111111111111111111", "positions_angstrom": [[0.085, 1.847, 6.47], [1.043, 8.2, 9.551], [5.733, 1.923, 9.132], [0.013, 2.11, 12.331], [9.48, 2.924, 5.838], [9.494, 8.159, 6.41], [8.336, 3.964, 6.465], [9.459, 1.068, 12.968], [6.788, 7.422, 6.18], [3.766, 1.492, 12.986], [6.981, 1.805, 10.16], [2.445, 9.352, 12.119], [6.843, 3.628, 5.891], [3.77, 5.542, 11.245], [4.398, 7.05, 11.35], [3.818, 2.972, 12.301], [5.683, 6.978, 12.342], [9.333, 4.38, 12.362], [8.656, 5.58, 6.361], [4.31, 5.469, 14.014], [0.212, 9.227, 6.761], [0.041, 3.572, 11.629], [4.4, 2.756, 8.737], [5.297, 1.167, 13.422], [8.275, 7.118, 6.842], [8.626, 7.159, 9.985], [1.477, 9.117, 10.827], [4.267, 8.167, 5.398], [3.259, 9.254, 6.149], [3.869, 7.798, 8.517], [1.657, 8.867, 6.037], [5.261, 3.991, 6.152], [7.938, 1.621, 13.238], [8.026, 5.797, 10.653], [9.273, 10.35, 11.913], [4.216, 2.88, 5.527], [3.428, 8.071, 12.105], [6.753, 0.594, 13.746], [5.794, 5.908, 13.561], [3.444, 3.381, 9.857], [1.594, 2.156, 5.921], [10.28, 0.24, 6.274], [2.362, 7.375, 8.945], [4.744, 7.708, 9.897], [1.793, 9.235, 13.585], [8.092, 7.309, 8.462], [8.405, 1.526, 9.45], [3.209, 0.3, 12.003], [7.206, 3.231, 10.959], [3.715, 9.208, 7.719], [7.836, 4.56, 11.709], [7.973, 8.406, 10.794], [5.203, 6.975, 6.077], [6.826, 4.83, 12.949], [8.313, 3.641, 8.046], [6.794, 0.386, 10.918], [7.776, 9.763, 11.605], [0.012, 2.103, 8.071], [10.276, 7.232, 9.982], [4.516, 6.73, 7.517], [3.172, 1.799, 6.198], [5.078, 5.465, 5.452], [3.427, 1.845, 7.809], [1.547, 4.169, 11.665], [10.063, 3.562, 10.09], [3.462, 0.288, 5.641], [4.916, 3.97, 7.764], [2.836, 1.589, 14.274], [7.967, 0.257, 19.061], [9.313, 2.744, 8.939], [3.141, 4.044, 11.296], [0.502, 9.185, 8.379], [10.367, 7.601, 18.132], [4.337, 3.648, 22.808], [1.86, 1.893, 24.566], [4.669, 5.398, 24.62], [9.919, 1.891, 24.621], [1.86, 5.395, 24.567], [6.986, 0.37, 15.32], [9.322, 9.076, 19.215], [3.226, 8.895, 23.093], [7.109, 8.896, 24.565], [5.814, 7.144, 24.195], [0.563, 3.64, 24.196], [4.337, 0.146, 22.809], [1.809, 7.146, 22.608], [0.562, 7.141, 24.194], [0.46, 8.916, 20.485], [0.092, 6.16, 20.368], [0.565, 0.141, 24.196], [8.477, 8.894, 23.093], [0.608, 1.897, 20.793], [8.157, 5.4, 20.881], [9.589, 0.142, 22.808], [4.71, 2.058, 18.654], [7.059, 7.141, 22.608], [1.416, 1.243, 16.558], [1.86, 8.893, 24.566], [0.426, 3.779, 19.419], [7.111, 5.396, 24.568], [8.286, 1.957, 20.967], [3.0, 8.969, 20.958], [6.771, 3.819, 20.51], [8.195, 9.049, 20.968], [5.724, 1.929, 20.467], [1.678, 7.224, 20.492], [1.596, 0.118, 20.442], [3.226, 5.397, 23.093], [5.812, 0.144, 24.196], [4.668, 8.894, 24.62], [7.107, 1.893, 24.565], [4.167, 8.746, 19.206], [9.371, 5.696, 19.01], [9.92, 5.392, 24.618], [1.809, 3.644, 22.61], [5.622, 5.371, 20.769], [8.476, 1.891, 23.094], [8.476, 5.392, 23.093], [4.666, 1.898, 24.621], [8.13, 7.318, 19.097], [2.981, 1.899, 20.984], [7.345, 5.421, 17.373], [9.587, 3.64, 22.809], [5.873, 3.725, 18.532], [3.226, 1.896, 23.093], [7.059, 0.143, 22.609], [8.978, 2.116, 17.243], [5.811, 3.645, 24.197], [6.931, -0.243, 17.131], [7.056, 3.646, 22.61], [2.861, -0.006, 18.838], [1.809, 0.146, 22.608], [9.587, 7.143, 22.806], [6.676, 7.04, 20.513], [2.403, 4.098, 15.772], [2.554, 5.177, 20.894], [9.567, 2.04, 19.433], [0.068, 0.319, 18.863], [4.338, 7.146, 22.806], [9.919, 8.892, 24.62], [6.676, 0.093, 20.573], [0.72, 9.019, 16.157], [10.178, 0.286, 16.289], [5.597, 8.823, 20.721], [2.733, 7.429, 18.868], [3.027, 3.318, 19.007], [8.375, 3.767, 18.992], [2.191, 8.735, 15.165], [2.574, 2.426, 15.736], [10.382, 5.351, 17.147], [2.812, 0.252, 17.086], [4.43, 5.989, 16.634], [9.979, 0.609, 14.43], [6.422, 6.461, 15.006], [7.432, 3.281, 17.226], [7.034, 9.633, 13.054], [6.375, 1.773, 17.373], [5.528, 7.215, 18.698], [3.229, 5.508, 15.362], [0.261, 6.963, 16.41], [1.943, 3.474, 20.417], [7.293, 3.583, 15.565], [3.38, 9.365, 16.262], [9.476, 7.106, 15.324], [1.986, 6.89, 15.464], [6.226, 8.448, 16.648], [3.803, 1.714, 16.886], [8.804, 9.559, 17.147], [5.411, -0.086, 18.684], [6.061, 6.651, 16.831]]}, "run_times": ["melt and quench of 2 cells with the learned potential PET-MAD, 64 runs (170 atoms): 2,884 to 5,459 s each on 4 vCPUs (AMD EPYC).", "r²SCAN relaxation, 127 runs (170 atoms): 126 to 1,342 s each on 16 vCPUs (AMD EPYC, Intel Xeon).", "HSE06 single point, 4 runs (170 atoms): 478 to 1,537 s each on 16 vCPUs (AMD EPYC, Intel Xeon)."]}